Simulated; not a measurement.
{"formula": "C10H8O4N6", "space_group": "P-1", "property": "electric field gradients and quadrupole couplings", "method": {"name": "r²SCAN+rVV10", "program": "dft", "known_error": "In our tests on 74 crystals, 83 quadrupole couplings of various elements lay typically 10% from the measured ones, and within 25% four times in five, though small ones can be far off."}, "notes": ["The gradients are for atoms at rest. Vzz is the tensor's principal value of largest size. A coupling is the size of eQVzz/h, for the isotope's tabulated quadrupole moment Q (Stone, IAEA, INDC(NDS)-0833, 2021). A site's number counts its element's sites in the structure's order.", "Our tests had no ²H, and no ¹⁴N in a molecule. Where water or a CH₃, NH₃ or NH₄ group turns, a measured coupling is an average, and can be far smaller.", "The remaining notes are on the crystal's structure and ground state.", "In a crystal of molecules, the gap in r²SCAN+rVV10 was typically 35 to 45% narrower than by G₀W₀ in our tests."], "caution": "Some of these results are doubtful; see the notes after them.", "structure": {"cell": {"a": 5.352, "b": 5.467, "c": 10.422, "alpha": 101.57, "beta": 105.33, "gamma": 97.38}, "sites": [["C", "2i", 0.0773, 0.3599, 0.0977], ["C", "2i", 0.1131, 0.4894, 0.895], ["C", "2i", 0.1097, 0.3446, 0.6657], ["C", "2i", 0.1892, 0.3504, 0.9906], ["C", "2i", 0.2707, 0.3767, 0.5717], ["H", "2i", 0.1733, 0.2492, 0.4712], ["H", "2i", 0.2956, 0.5741, 0.5636], ["H", "2i", 0.3376, 0.2367, 0.9808], ["H", "2i", 0.4664, 0.3365, 0.6136], ["O", "2i", 0.1051, 0.7862, 0.3618], ["O", "2i", 0.2405, 0.4913, 0.7957], ["N", "2i", 0.1422, 0.2268, 0.2003], ["N", "2i", 0.3145, 0.0994, 0.1971], ["N", "2i", 0.4685, 0.9751, 0.206]], "relaxed_in": "r²SCAN+rVV10", "starting_structure": "a measured one from the Crystallography Open Database"}, "values": {"sites": {"C1": {"Vzz_1e21_V_per_m2": -2.51, "asymmetry": 0.5}, "C2": {"Vzz_1e21_V_per_m2": -2.96, "asymmetry": 0.94}, "C3": {"Vzz_1e21_V_per_m2": -4.27, "asymmetry": 0.69}, "C4": {"Vzz_1e21_V_per_m2": 1.83, "asymmetry": 0.16}, "C5": {"Vzz_1e21_V_per_m2": 1.27, "asymmetry": 0.52}, "H1": {"Vzz_1e21_V_per_m2": 2.79, "asymmetry": 0.04, "isotope": "2H", "quadrupole_coupling_size_MHz": 0.193, "highest_NQR_line_MHz": 0.147}, "H2": {"Vzz_1e21_V_per_m2": 2.75, "asymmetry": 0.03, "isotope": "2H", "quadrupole_coupling_size_MHz": 0.19, "highest_NQR_line_MHz": 0.144}, "H3": {"Vzz_1e21_V_per_m2": 2.87, "asymmetry": 0.09, "isotope": "2H", "quadrupole_coupling_size_MHz": 0.198, "highest_NQR_line_MHz": 0.153}, "H4": {"Vzz_1e21_V_per_m2": 2.71, "asymmetry": 0.04, "isotope": "2H", "quadrupole_coupling_size_MHz": 0.187, "highest_NQR_line_MHz": 0.142}, "O1": {"Vzz_1e21_V_per_m2": -15.0, "asymmetry": 0.09, "isotope": "17O", "quadrupole_coupling_size_MHz": 9.28, "highest_NQR_line_MHz": 2.78}, "O2": {"Vzz_1e21_V_per_m2": 16.6, "asymmetry": 0.56, "isotope": "17O", "quadrupole_coupling_size_MHz": 10.3, "highest_NQR_line_MHz": 2.93}, "N1": {"Vzz_1e21_V_per_m2": 10.2, "asymmetry": 0.2, "Vzz_axis": "at 16° to its shortest bond (to N)", "isotope": "14N", "quadrupole_coupling_size_MHz": 5.02, "highest_NQR_line_MHz": 4.02}, "N2": {"Vzz_1e21_V_per_m2": 1.71, "asymmetry": 0.35, "Vzz_axis": "at 56° to its shortest bond (to N)", "isotope": "14N", "quadrupole_coupling_size_MHz": 0.843, "highest_NQR_line_MHz": 0.706}, "N3": {"Vzz_1e21_V_per_m2": 4.72, "asymmetry": 0.17, "Vzz_axis": "at 88° to its shortest bond (to N)", "isotope": "14N", "quadrupole_coupling_size_MHz": 2.33, "highest_NQR_line_MHz": 1.85}}}, "ground_state": {"method": "r²SCAN+rVV10", "program": "dft", "energy_above_hull_meV_per_atom": 372, "magnetic_order": "none"}, "notes_on_the_results": {"notes": ["By Löwdin's projections, N1's p orbital along the axis of Vzz holds 0.99 electrons, and the two across it 1.43 each on average; N2's p orbital along the axis of Vzz holds 1.14 electrons, and the two across it 1.18 each on average; N3's p orbital along the axis of Vzz holds 1.02 electrons, and the two across it 1.24 each on average. These counts move charge from anions to cations, so they compare only between sites with like neighbours, and to about 0.03 electron. In our tests such counts followed large changes of a gradient, but not always those of about 10%.", "Where the asymmetry is near 1, Vzz's sign and axis say little."]}, "run_times": {"this_property": ["r²SCAN+rVV10 single point with electric field gradients (28 atoms, 144 k-points): 12 s on 16 vCPUs (AMD EPYC).", "r²SCAN+rVV10 single point (28 atoms, 144 k-points): 11 s on 16 vCPUs (AMD EPYC).", "Together these used 6.1 vCPU-minutes."]}}